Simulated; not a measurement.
{"formula": "AgI4", "space_group": "P1", "property": "effective masses", "method": {"name": "r²SCAN+rVV10 without spin–orbit coupling or phonons, as the bare bands' conductivity masses, averaged over each edge's carriers at 300 K", "program": "The DFT code and BoltzTraP2 26.3.1", "known_error": "In our tests against HSE06 with spin–orbit coupling, r²SCAN's mean masses were 8% off for the electrons of 12 semiconductors and 13% off for the holes of nine, which were mostly too light."}, "notes": ["A carrier's mass is the harmonic mean over directions.", "The distance to the next band is the least at one k-point, among the states within 0.1 eV of the edge.", "Spin–orbit coupling on its heavy atoms can change the masses markedly.", "Coordinates of k are in the reciprocal axes of the conventional cell.", "The remaining notes are on the crystal's structure and ground state.", "r²SCAN+rVV10 puts Cu's and Ag's filled d levels too high, so such a compound's gap is typically 1 to 2 eV too narrow, and can close.", "With spin–orbit coupling a gap in r²SCAN+rVV10 is usually too narrow, so it needn't be nearer the real one than the gap without."], "caution": "The crystal's structure or ground state is in some doubt; see the notes after the results.", "structure": {"cell": {"a": 4.486, "b": 7.81, "c": 11.791, "alpha": 79.81, "beta": 71.98, "gamma": 85}, "sites": [["Ag", "1a", 0, 0, 0], ["Ag", "1a", 0.1752, 0.8215, 0.5138], ["I", "1a", 0.127, 0.6956, 0.8912], ["I", "1a", 0.5178, -0.1193, 0.6655], ["I", "1a", 0.2597, 0.4726, 0.4743], ["I", "1a", 0.8764, 0.3377, 0.7101], ["I", "1a", 0.495, 0.2117, 0.9671], ["I", "1a", 0.7302, 0.5283, 0.1366], ["I", "1a", 0.8772, 0.8184, 0.2445], ["I", "1a", 1.0293, 1.097, 0.35]], "relaxed_in": "r²SCAN+rVV10", "starting_structure": "a calculated one from the Alexandria database"}, "values": {"electron_mass_mₑ": 0.71, "electron_masses_by_direction_mₑ": {"at 23° from [11−1]": 0.26, "at 22° from [111]": 3.9, "at 3° from [1−10]": 6.0}, "electron_density_of_states_mass_mₑ": 1.8, "effective_density_of_conduction_states_at_300_K_per_cm3": 5.9e+19, "conduction_bottom_at": "zone-boundary point k = (0.5, 0.5, 1)", "distance_to_the_next_conduction_band_eV": 0.28, "hole_mass_mₑ": 1.2, "hole_masses_by_direction_mₑ": {"at 19° from [111]": 0.49, "at 31° from the normal to the bc plane": 2.5, "at 19° from [1−11]": 9.0}, "hole_density_of_states_mass_mₑ": 2.3, "effective_density_of_valence_states_at_300_K_per_cm3": 8.8e+19, "valence_top_at": "zone-boundary point k = (0, 0.5, 0)", "distance_to_the_next_valence_band_eV": 0.1}, "ground_state": {"method": "r²SCAN+rVV10", "program": "dft", "energy_above_hull_meV_per_atom": 16, "magnetic_order": "none"}, "notes_on_the_results": {"notes": ["The remaining notes are on the crystal's structure and ground state.", "The crystal's relaxation moved far from the starting structure."]}, "run_times": {"this_property": ["r²SCAN+rVV10 single point with band energies, 5 runs (10 atoms, 30 k-points): from 28 s (bands at 76 k-points) to 92 s (bands at 320 k-points) on 16 vCPUs (Intel Xeon), summing to 4.6 min.", "BoltzTraP2, band interpolation and Boltzmann transport (10 atoms, 6 bands, 611 irreducible k-points): 7 s on 4 vCPUs (AMD EPYC).", "Together these used 74 vCPU-minutes."]}}